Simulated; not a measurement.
{"formula": "Y3Si6N11", "space_group": "P4bm", "property": "surface energy and band edges", "of": {"face": "(1 1 1)", "terminations": ["half a plane of N, with Y at 0.35 Å beneath it as cut", "half a plane of N, with 2 Y at 0.24 Å, 2 N at 0.47 Å and 3 N at 0.61 Å beneath it as cut"]}, "method": {"name": "r²SCAN on a slab", "program": "dft"}, "notes": ["The cut leaves half of one plane on each side, and a face that ends in a whole plane can have very different values.", "The cut breaks 11.7 Y–N (2.34 to 2.90 Å) and 5.9 Si–N (1.73 to 1.75 Å) bonds per nm², for the two new faces together.", "The slab's two sides differ, so its energy and stress are their means, and any pair of numbers is in the order of the terminations.", "The slab is bare and stoichiometric. A learned potential (PET-OMat) chose its cut.", "The remaining notes are on the crystal's structure and ground state.", "The gap in r²SCAN is typically 20 to 30% too narrow, by our tests."], "caution": "Some of these results are doubtful; see the notes after them.", "values": {"mean_surface_energy_J_per_m2": null, "ionisation_energy_eV": null, "electron_affinity_eV": null}, "structure": {"cell": {"a": 9.9, "c": 4.85}, "sites": [["Y", "2a", 0, 0, 0], ["Y", "4c", 0.1826, 0.6826, 0.0128], ["Si", "4c", 0.3809, 0.8809, 0.07], ["Si", "8d", 0.0798, 0.2083, 0.5579], ["N", "2b", 0.5, 0, 0.1012], ["N", "4c", 0.3476, 0.8476, 0.7218], ["N", "8d", 0.0791, 0.2235, 0.2036], ["N", "8d", 0.0793, 0.8189, 0.6799]], "relaxed_in": "r²SCAN", "starting_structure": "a calculated one from the Materials Project", "slab": {"atoms": 200, "thickness_A": 19.9, "surface_cell": {"a": 11.02, "b": 11.02, "gamma": 78.8}}}, "ground_state": {"method": "r²SCAN", "program": "dft", "energy_above_hull_meV_per_atom": 0, "magnetic_order": "none"}, "notes_on_the_results": {"notes": ["As cut, the slab has an electric field inside, from a polar cut or from charge that passes between its sides, and it wasn't relaxed. Another termination of this face needn't have one. Such a field tilts a slab's levels, and makes its energy depend on its thickness. So its figures are unreliable, and none is given as a value."], "on_the_method": {"known_error": "None applies, since it gives no value."}}, "run_times": {"this_property": ["The learned potential PET-OMat, first guess at the structure, which DFT may not use (40 atoms): 13 s on 4 vCPUs (AMD EPYC).", "The learned potential PET-OMat, screening and relaxations of candidate slabs, 4 runs: from 2.1 min (at most 128 atoms, 1 face) to 9.4 min (at most 128 atoms, 7 faces) on 16 vCPUs, summing to 23 min.", "r²SCAN single point, 18 runs: from 17 s (80 atoms, 6 k-points, cell with vacuum) to 6.4 min (200 atoms, 25 k-points, cell with vacuum) on 16 vCPUs (AMD EPYC), summing to 31 min.", "r²SCAN single point, 3 runs (40 atoms): from 26 s (45 k-points) to 33 s (40 k-points) on 4 vCPUs (AMD EPYC), summing to 88 s.", "r²SCAN relaxation in a fixed cell, 7 runs (cell with vacuum): from 35 s (80 atoms, 8 k-points, 6 steps) to 3.0 min (120 atoms, 24 k-points, 6 steps) on 16 vCPUs (AMD EPYC), summing to 9.9 min.", "r²SCAN single point with band energies, 2 runs (cell with vacuum): 2.1 min (120 atoms, 15 k-points, bands at 22 k-points) and 2.6 min (200 atoms, 9 k-points, bands at 10 k-points) on 16 vCPUs (AMD EPYC).", "r²SCAN single point with band energies, 2 runs (40 atoms, bands at 1 k-point): 14 s (12 k-points) and 29 s (45 k-points) on 4 vCPUs (AMD EPYC).", "HSE06 single point with band energies (40 atoms, 12 k-points, bands at 1 k-point): 26 s on 16 vCPUs (AMD EPYC).", "HSE06 single point, 3 runs (cell with vacuum): from 1.8 min (80 atoms, 6 k-points) to 3.7 min (80 atoms, 10 k-points) on 16 vCPUs (AMD EPYC), summing to 9.2 min.", "Together these used 21 vCPU-hours.", "These runs were for 4 cuts of its faces together."]}}